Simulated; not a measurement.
{"formula": "Zn2SeS", "space_group": "R3m", "property": "point defect", "of": {"defect": "N on S's site"}, "method": {"name": "HSE06 supercell at one k-point, with the atoms held where r²SCAN left them after a search in PBEsol, and corrected for its size", "program": "VASP 6.6.1, with our DFT code for the band gap and the permittivities, and pydefect 0.10.1 for the correction", "known_error": "Only two deep acceptors' levels were checked, which were 0.06 and 0.13 eV deeper than measured."}, "notes": ["Charges from +1 to −1 were calculated, in a supercell of 48 atoms whose images lie 10.3 Å apart. There, at one mean-value k-point, away from Γ, VASP relaxed eight defect structures with PBEsol, and then, with r²SCAN, the best at each charge that the defect held. A relaxation stops, often at its first step in the second functional, once it is predicted to gain under 4 meV more in the first or 8 meV in the second, and that gain is counted. One that runs out of steps may have up to 50 meV left. The size correction (after Kumagai and Oba) uses a static permittivity of 9.0 to 9.1 by axis.", "Only the nearest neighbours are listed, so longer bonds may be left out.", "The remaining notes are on the crystal's structure and ground state.", "The gap in r²SCAN is typically 20 to 30% too narrow, by our tests."], "caution": "Some of these results are doubtful; see the notes after them.", "structure": {"cell": {"a": 3.908, "c": 19.163}, "sites": [["Zn", "3a", 0, 0, 0], ["Zn", "3a", 0, 0, 0.4926], ["Se", "3a", 0, 0, 0.6207], ["S", "3a", 0, 0, 0.1216]], "relaxed_in": "r²SCAN", "starting_structure": "a calculated one from the Materials Project"}, "values": {"host_band_gap_eV": 2.61, "stable_charges": [0, -1], "transition_levels": [{"charges": "0/-1", "above_valence_band_eV": 0.1, "below_conduction_band_eV": 2.51, "kind": "shallow acceptor"}]}, "ground_state": {"method": "r²SCAN", "program": "our DFT code", "energy_above_hull_meV_per_atom": 13, "magnetic_order": "none"}, "notes_on_the_results": {"notes": ["VASP then ran HSE06 on two of the defect's structures and on the perfect cell, with the atoms held. Those are the states that were stable in r²SCAN or might become so, and the hybrid hasn't tested any other charge. The valence-band top is the perfect cell's highest level, moved by r²SCAN's step from its k-point to the true top, and the gap of 2.6 eV is HSE06's by our DFT code.", "As the Fermi level rises through the gap, the defect's charge goes from 0 to −1. (0/−1) is shallow: no deeper state of its hole was found, and a hydrogen-like model with a calculated band mass of 0.62 free-electron masses binds it by roughly 0.1 eV. No positive state was found to be stable in the gap.", "Counting from the valence-band top, the study from r²SCAN's energies, in the same gap, has (0/−1) shallow, about 0.1 eV from the valence-band top by a hydrogen-like model.", "At a charge of −1, it has 4 Zn at 1.97 Å, where S had 4 Zn at 2.33 to 2.37 Å.", "In HSE06 some of the charge is in a band at a charge of 0, so that state is left out.", "These further numbers aren't settled. A state at a charge of 0 isn't counted, since some of the charge is in a band. If it is counted, then by HSE06's own states, at 0 and −1, (0/−1) lies 0.19 eV above the valence-band top. The energy of so spread a hole depends on the cell. At its one k-point, the perfect crystal's highest filled level lies 0.19 eV below the valence-band top, and the hole gains up to 0.13 eV by exchange with itself.", "A shallow level's depth isn't the hybrid's own, since the model takes its mass and permittivity from the study in r²SCAN. HSE06 often makes so wide a gap too narrow, by a few tenths of an eV or, in the widest, by over 2 eV, so levels may lie further from one edge or both than is given, and one just inside the true gap may be missed.", "Another form of this crystal is 3 meV per atom lower, so this one may be unstable to a distortion that this supercell can't hold."]}, "run_times": {"this_property": ["Our DFT code, r²SCAN single point (4 atoms, 108 k-points): 5 s on 4 vCPUs (AMD EPYC).", "Our DFT code, HSE06 single point (4 atoms, 108 k-points): 12 s on 16 vCPUs (AMD EPYC).", "Our DFT code, r²SCAN single point with band energies (4 atoms, 256 k-points, bands at 4 k-points): 6 s on 4 vCPUs (AMD EPYC).", "Our DFT code, r²SCAN DFPT Γ-point phonons, permittivity and Born charges with their ground state (4 atoms, 196 k-points, further k-points of its own for the field's response): 41 s on 4 vCPUs (AMD EPYC).", "pydefect, finite-size charge corrections, 8 runs: 2 to 3 s each on 4 vCPUs (AMD EPYC), summing to 18 s.", "Its runs, timed or not, include those on the perfect crystal, and the semilocal search for the defect's structures."]}}